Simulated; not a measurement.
{"material": "amorphous SiO₂/largely crystalline HfO₂ with an oxide layer of 50% Gd and 50% P", "family": "dipole layers between amorphous silica and largely crystalline hafnia", "design": {"dopant": "P", "codopant": "Gd", "share": 50}, "added_cations_1e14_per_cm2": {"Gd": 3.63, "P": 3.63}, "method": "Learned potentials made this structure. NEP89 quenched the two films, and PET-MAD relaxed them, and then, with every mass set to 25 u, melted the middle of the stack at 5000 K, held it at 3200 K for 4.5 ps, cooled it to 1400 K in 9 ps and then to 100 K, and relaxed it. r²SCAN in VASP at 420 eV (PAW, Γ point, dipole correction) then relaxed it for up to 12 steps, towards 0.12 eV/Å. Atoms tagged 0 stayed where the potentials put them, and those tagged 2 moved as one body. A threshold shift is the vacuum step of a blank, which is the same stack with a layer of HfO₂, less this stack's. The learned potential is poor for open 4f shells, so it melted Y in place of Gd, and only the DFT relaxation tells the two apart. There Gd is trivalent, with its 4f electrons held in the core, so their levels are left out of the gap. In trials with P alone, no chain of bonds joined the silica to the hafnia in 3 of 16 cells. The shift of such a cell is that of two separate faces with the oxide between them, and not of a bonded gate stack. Our DFT code has no PAW file of Eu, Gd or Yb with 4f in the core, so VASP calculated these cells. The undoped ones are our DFT code's.", "check_against_measurements": "This method missed its check: for six elements, differences between mean shifts were 0.32 V off, where 0.25 was allowed and predicting no change gives 0.44. That supports a large change's direction, and not its size. The other quantities are unchecked. Measured with Gd alone, in other stacks: about −0.35 V from a cap of unknown dose, though +0.11 V without the gate's silicon overlayer (Caraveo-Frescas et al., Applied Physics Letters, 2012). No measured shift was compared for P.", "limits": "There is no silicon channel, gate metal or fixed charge, and the layer was put at the interface by hand. The potentials have no explicit long-range electrostatics. PET-MAD's energies favour large dipoles more than r²SCAN's do, so it probably exaggerates differences between layers. The slab's free faces can set its gap. The melt's height is fixed by an assumed volume for each oxide, which the added thickness mostly repeats.", "note": "This is one small glass. Its step scatters from glass to glass by 0.6 to 1.2 V, depending on the layer, so only the mean of many is a prediction. A state's shares are of its weight inside VASP's PAW spheres, and another division would give other shares.", "zero_of_the_shifts": "The blank only adds HfO₂ to HfO₂, which should shift nothing, yet its vacuum step lies 0.26 ± 0.05 V from that of the stack with no layer, for an unknown cause. So the zero of these shifts is unsure by about that much, and those from the blank were mostly more negative than the measured ones.", "threshold_shift_of_all_cells_V": {"mean": -0.364, "standard_error": 0.089, "cells": 127, "mean_from_the_stack_with_no_layer": -0.092}, "r2SCAN": {"vacuum_step_hafnia_less_silica_eV": -1.453, "slab_gap_eV": 3.722, "highest_filled_state_shares": {"Si": 0.0, "O": 0.97, "Hf": 0.01, "Gd": 0.01, "P": 0.0}, "lowest_empty_state_shares": {"Si": 0.0, "O": 0.16, "Hf": 0.83, "Gd": 0.01, "P": 0.0}, "threshold_shift_V": -0.569, "largest_force_left_eV_per_angstrom": 0.726, "dopants": {"Gd": {"effective_coordination_number": 4.48, "oxygen_bond_angstrom": 2.245, "share_of_its_oxygens_on_Si": 0.31, "share_of_its_oxygens_on_Hf": 0.25}, "P": {"effective_coordination_number": 3.9, "oxygen_bond_angstrom": 1.535, "share_of_its_oxygens_on_Si": 0.25, "share_of_its_oxygens_on_Hf": 0.25}}, "Si_O_Si_bridges": 43, "oxygens_on_one_Si": 10, "O_O_bonds": 0}, "structure_from_the_learned_potentials": {"cell_angstrom": [10.5, 10.5, 30.0], "elements": "Si O Si O Si O Si Si O O O Si O Si O O O Si O O O O Si O Si O O O O Si O O O O O O Si Si Si Si Si O O O O O Si O O O O O O O O O Si O O O Si Si O O O Si O Si O O Si Si O O Hf Hf O O Hf O Hf O O O O Hf Hf O Hf O Hf O O Hf O O O O O Hf O Hf O O O O Hf O O O O Hf O O Hf O O Hf Hf O O Hf O Hf Hf O Hf O O O Hf O O O Hf O O O O O O Hf Hf O Gd O O P O O O O O O P Gd Gd Gd P O O P O O O O O O", "tags": "010100001111110111111101100110010010111010000111100000100001010011010010121221122121122112221112211121211111221211112211122212121221221222121222111111111111111111111111", "positions_angstrom": [[3.743, 9.258, 7.391], [4.918, 3.308, 11.264], [0.996, 9.025, 6.55], [3.308, 1.43, 10.448], [5.669, 6.847, 7.557], [3.729, 0.395, 7.605], [1.188, 6.043, 6.23], [9.689, 3.949, 5.999], [9.515, 9.161, 12.673], [0.447, 5.077, 14.588], [8.876, 4.164, 12.507], [8.697, 1.231, 9.45], [2.287, 0.293, 12.698], [1.408, 3.923, 10.913], [6.398, 7.084, 8.982], [8.226, 6.712, 13.189], [4.715, 2.604, 13.913], [7.627, 5.29, 12.643], [0.222, 4.575, 10.05], [8.632, 10.481, 10.498], [6.555, 4.808, 13.701], [2.313, 6.823, 13.909], [3.985, 4.706, 6.352], [9.212, 1.318, 12.571], [0.221, 4.045, 15.803], [5.349, 4.508, 5.426], [6.988, 3.467, 7.26], [8.722, 2.582, 10.367], [1.097, 2.357, 11.337], [10.188, 5.199, 8.665], [9.614, 4.097, 7.626], [1.694, 7.825, 10.626], [8.946, 6.193, 8.949], [3.477, 3.138, 6.59], [1.66, 4.754, 12.275], [4.702, 2.614, 8.672], [5.432, 2.391, 12.481], [9.222, 7.608, 12.288], [3.945, 2.856, 10.059], [4.295, 1.884, 7.287], [8.531, 2.674, 11.981], [2.595, 9.152, 6.242], [4.532, 5.652, 7.602], [8.241, 4.316, 5.294], [0.747, 9.041, 8.16], [2.742, 3.936, 9.98], [1.141, 5.856, 13.351], [8.488, 7.731, 10.832], [0.159, 6.887, 12.544], [8.18, 1.117, 6.255], [0.695, 7.567, 5.883], [9.844, 1.242, 8.265], [0.072, 10.287, 6.062], [0.232, 5.026, 5.413], [1.413, 10.301, 10.281], [2.716, 5.594, 5.827], [6.854, 4.629, 6.108], [5.634, 1.477, 6.475], [7.288, 1.22, 8.666], [7.02, 2.439, 12.525], [9.772, 1.103, 6.613], [8.597, 10.381, 12.137], [5.046, 8.304, 7.055], [3.22, 8.6, 8.784], [7.192, 5.538, 11.05], [7.696, 6.616, 9.917], [6.85, 6.189, 6.618], [1.737, 8.901, 9.45], [0.929, 5.877, 7.841], [10.278, 2.436, 5.815], [1.98, 0.975, 11.232], [7.044, 1.832, 7.17], [4.758, 8.846, 12.214], [3.064, 3.071, 22.694], [5.606, 1.314, 19.481], [1.816, 6.562, 24.28], [5.919, 4.817, 24.704], [6.616, 6.719, 19.04], [2.859, 10.123, 20.55], [0.669, 4.813, 24.706], [1.816, 3.065, 24.28], [4.283, 10.129, 19.176], [8.314, 3.064, 22.694], [6.95, 1.292, 20.953], [4.226, 1.32, 21.078], [9.727, 8.313, 23.176], [7.066, 3.065, 24.28], [6.956, 4.799, 20.641], [2.94, 3.049, 20.559], [0.671, 8.313, 24.7], [4.478, 8.317, 23.176], [5.593, 10.066, 22.89], [4.162, 4.864, 21.014], [5.598, 4.788, 19.005], [1.517, 2.956, 15.836], [0.671, 1.315, 24.703], [8.313, 6.568, 22.693], [9.472, 1.289, 20.94], [3.095, 4.462, 17.057], [5.525, 8.378, 19.448], [3.112, 4.818, 24.652], [7.991, 6.577, 20.591], [0.342, 6.561, 22.89], [6.827, 2.901, 19.001], [1.689, 8.437, 20.604], [1.701, 1.324, 20.519], [8.123, 10.063, 20.592], [9.445, 8.289, 21.032], [0.344, 3.065, 22.89], [3.062, 10.064, 22.692], [9.697, 3.144, 19.229], [9.728, 4.813, 23.177], [1.463, 6.559, 18.991], [9.441, 4.907, 21.03], [0.11, 1.301, 19.113], [5.877, 4.763, 17.108], [8.363, 1.318, 24.652], [1.814, 10.063, 24.277], [0.148, 8.258, 19.31], [9.412, 6.625, 19.081], [4.197, 8.24, 21.007], [9.728, 1.316, 23.176], [5.92, 1.315, 24.705], [7.064, 6.566, 24.279], [8.114, 3.072, 20.566], [3.113, 8.315, 24.651], [2.893, 6.495, 20.541], [3.112, 1.317, 24.645], [6.743, 10.057, 19.035], [8.36, 4.816, 24.649], [4.478, 4.816, 23.177], [4.081, 6.546, 18.902], [8.363, 8.316, 24.652], [8.312, 10.067, 22.695], [0.088, 4.944, 19.258], [5.592, 3.066, 22.892], [3.063, 6.566, 22.693], [5.921, 8.318, 24.703], [6.902, 8.365, 20.927], [0.34, 10.064, 22.89], [3.673, 2.061, 16.608], [4.48, 1.315, 23.174], [7.066, 10.066, 24.281], [5.592, 6.567, 22.889], [2.53, 8.456, 12.441], [9.225, 0.605, 15.03], [1.815, 2.693, 18.342], [2.585, 3.035, 17.039], [9.611, 9.993, 19.149], [7.422, 1.947, 16.24], [3.22, 8.597, 17.15], [7.07, 9.924, 12.687], [1.669, 4.637, 20.503], [1.896, 10.334, 15.923], [5.512, 10.006, 12.836], [6.212, 3.583, 15.436], [2.433, 6.521, 17.069], [3.274, 1.007, 14.658], [1.924, 9.419, 17.121], [1.652, 10.179, 18.487], [0.338, 4.92, 17.156], [8.912, 1.643, 16.018], [5.141, 0.811, 12.061], [0.789, 8.334, 17.157], [9.391, 3.173, 15.548], [9.722, 1.439, 17.319], [5.03, 10.204, 14.275], [4.349, 3.028, 19.166]]}, "structure_after_r2SCAN": {"cell_angstrom": [10.5, 10.5, 30.0], "elements": "Si O Si O Si O Si Si O O O Si O Si O O O Si O O O O Si O Si O O O O Si O O O O O O Si Si Si Si Si O O O O O Si O O O O O O O O O Si O O O Si Si O O O Si O Si O O Si Si O O Hf Hf O O Hf O Hf O O O O Hf Hf O Hf O Hf O O Hf O O O O O Hf O Hf O O O O Hf O O O O Hf O O Hf O O Hf Hf O O Hf O Hf Hf O Hf O O O Hf O O O Hf O O O O O O Hf Hf O Gd O O P O O O O O O P Gd Gd Gd P O O P O O O O O O", "tags": "010100001111110111111101100110010010111010000111100000100001010011010010121221122121122112221112211121211111221211112211122212121221221222121222111111111111111111111111", "positions_angstrom": [[3.743, 9.258, 7.391], [4.965, 3.329, 11.194], [0.996, 9.025, 6.55], [3.296, 1.467, 10.446], [5.669, 6.847, 7.557], [3.729, 0.395, 7.605], [1.188, 6.043, 6.23], [9.689, 3.949, 5.999], [9.544, 9.175, 12.659], [0.304, 4.967, 14.417], [8.872, 4.192, 12.458], [8.7, 1.235, 9.449], [2.266, 0.248, 12.61], [1.426, 3.956, 10.899], [6.398, 7.084, 8.982], [8.255, 6.724, 13.166], [4.65, 2.612, 13.774], [7.63, 5.317, 12.61], [0.223, 4.594, 10.056], [8.654, 10.502, 10.511], [6.538, 4.827, 13.64], [2.228, 6.784, 14.071], [3.985, 4.706, 6.352], [9.246, 1.35, 12.569], [0.118, 3.869, 15.573], [5.349, 4.508, 5.426], [6.988, 3.467, 7.26], [8.737, 2.596, 10.35], [1.11, 2.398, 11.352], [10.188, 5.199, 8.665], [9.614, 4.097, 7.626], [1.717, 7.889, 10.651], [8.946, 6.193, 8.949], [3.477, 3.138, 6.59], [1.734, 4.821, 12.233], [4.702, 2.614, 8.672], [5.452, 2.384, 12.392], [9.245, 7.631, 12.267], [3.941, 2.881, 10.038], [4.295, 1.884, 7.287], [8.545, 2.691, 11.964], [2.595, 9.152, 6.242], [4.532, 5.652, 7.602], [8.241, 4.316, 5.294], [0.747, 9.041, 8.16], [2.747, 3.966, 9.954], [1.109, 5.841, 13.335], [8.508, 7.747, 10.815], [0.193, 6.914, 12.519], [8.18, 1.117, 6.255], [0.695, 7.567, 5.883], [9.844, 1.242, 8.265], [0.072, 10.287, 6.062], [0.232, 5.026, 5.413], [1.38, 10.371, 10.18], [2.716, 5.594, 5.827], [6.854, 4.629, 6.108], [5.634, 1.477, 6.475], [7.288, 1.22, 8.666], [7.035, 2.433, 12.505], [9.772, 1.103, 6.613], [8.621, 10.403, 12.158], [5.046, 8.304, 7.055], [3.22, 8.6, 8.784], [7.185, 5.566, 11.03], [7.702, 6.637, 9.905], [6.85, 6.189, 6.618], [1.737, 8.935, 9.445], [0.929, 5.877, 7.841], [10.278, 2.436, 5.815], [1.952, 0.992, 11.18], [7.044, 1.832, 7.17], [4.805, 8.842, 12.041], [2.963, 3.088, 22.376], [5.51, 1.329, 19.189], [1.714, 6.58, 23.962], [5.818, 4.834, 24.386], [6.488, 6.724, 18.818], [2.772, 10.118, 20.256], [0.568, 4.83, 24.389], [1.715, 3.082, 23.962], [4.184, 10.139, 18.88], [8.213, 3.081, 22.377], [6.864, 1.308, 20.638], [4.131, 1.32, 20.771], [9.626, 8.33, 22.858], [6.965, 3.082, 23.963], [6.888, 4.818, 20.399], [2.814, 3.037, 20.263], [0.57, 8.33, 24.383], [4.377, 8.334, 22.858], [5.492, 10.084, 22.573], [4.075, 4.918, 20.68], [5.487, 4.802, 18.842], [1.504, 2.895, 15.619], [0.57, 1.332, 24.385], [8.212, 6.585, 22.376], [9.375, 1.286, 20.665], [2.943, 4.493, 16.86], [5.433, 8.392, 19.174], [3.011, 4.836, 24.335], [7.902, 6.6, 20.299], [0.24, 6.578, 22.573], [6.696, 2.96, 18.749], [1.599, 8.429, 20.278], [1.604, 1.314, 20.265], [8.025, 10.073, 20.292], [9.36, 8.292, 20.728], [0.243, 3.082, 22.572], [2.961, 10.081, 22.375], [9.601, 3.124, 18.981], [9.627, 4.83, 22.859], [1.346, 6.556, 18.639], [9.358, 4.924, 20.729], [0.022, 1.302, 18.861], [5.667, 4.873, 16.939], [8.262, 1.336, 24.334], [1.714, 10.08, 23.96], [0.048, 8.246, 19.002], [9.303, 6.633, 18.78], [4.1, 8.276, 20.721], [9.628, 1.333, 22.859], [5.819, 1.332, 24.388], [6.963, 6.583, 23.961], [8.017, 3.087, 20.28], [3.012, 8.332, 24.333], [2.771, 6.526, 20.211], [3.011, 1.334, 24.328], [6.645, 10.08, 18.753], [8.259, 4.833, 24.331], [4.377, 4.834, 22.859], [3.952, 6.692, 18.601], [8.262, 8.333, 24.335], [8.211, 10.084, 22.377], [-0.018, 4.953, 18.957], [5.491, 3.083, 22.574], [2.962, 6.583, 22.376], [5.82, 8.335, 24.385], [6.82, 8.394, 20.634], [0.238, 10.081, 22.573], [3.678, 2.121, 16.456], [4.379, 1.332, 22.857], [6.965, 10.083, 23.964], [5.491, 6.584, 22.571], [2.598, 8.412, 12.478], [8.85, 0.388, 14.932], [1.746, 2.651, 18.116], [2.531, 3.046, 16.845], [9.524, 9.996, 18.874], [7.362, 2.023, 16.182], [3.111, 8.746, 16.743], [7.08, 9.912, 12.624], [1.593, 4.648, 20.167], [1.647, 10.453, 15.683], [5.529, 9.983, 12.72], [6.059, 3.598, 15.362], [2.446, 6.616, 16.678], [3.268, 0.985, 14.544], [1.777, 9.491, 16.829], [1.548, 10.194, 18.223], [0.111, 4.715, 16.932], [8.768, 1.536, 15.818], [5.176, 0.804, 11.972], [0.696, 8.364, 16.868], [9.38, 2.926, 15.182], [9.702, 1.394, 17.04], [5.012, 10.154, 14.148], [4.241, 3.04, 18.914]]}, "run_times": ["melt and quench of 2 cells with the learned potential PET-MAD, 64 runs (168 atoms): 2,026 to 5,715 s each on 4 vCPUs (AMD EPYC, Intel Xeon).", "r²SCAN relaxation in VASP, 127 runs (168 atoms): 1,042 to 12,945 s each on 16 vCPUs (AMD EPYC, Intel Xeon).", "HSE06 single point in VASP, 4 runs (168 atoms): 2,112 to 3,821 s each on 16 vCPUs (AMD EPYC)."]}